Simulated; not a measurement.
{"formula": "Ca2RuB10", "space_group": "Pbam", "property": "electric field gradients and quadrupole couplings", "method": {"name": "r²SCAN", "program": "dft", "known_error": "In our tests on 74 crystals, none a known magnet or with a U, 83 quadrupole couplings lay typically 10% from the measured ones, but small ones can be far off, and in four salts with nearly degenerate d orbitals Fe's Mössbauer splittings were mostly 1.6 to 3 times too large."}, "notes": ["The gradients are for atoms at rest. Vzz is the tensor's principal value of largest size. A coupling is the size of eQVzz/h, for the isotope's tabulated quadrupole moment Q (Stone, IAEA, INDC(NDS)-0833, 2021). A site's number counts its element's sites in the structure's order.", "The gradients are those of the magnetic state, whose order, uneven filling of the orbitals or slight distortion can give a site a gradient or an asymmetry that the structure's symmetry forbids. Where it makes a site's atoms differ, the largest is given. An NQR line leaves out the hyperfine field of that order, which would split it.", "The remaining notes are on the crystal's structure and ground state.", "r²SCAN can give a metal moments that are too large, or that the real one lacks, and can choose the wrong order."], "caution": "Some of these results are doubtful; see the notes after them.", "structure": {"cell": {"a": 5.698, "b": 11.454, "c": 4.191}, "sites": [["Ca", "4g", 0.2055, 0.3633, 0], ["Ru", "2b", 0, 0, 0.5], ["B", "4h", 0.0524, 0.1913, 0.5], ["B", "4h", 0.1178, 0.5445, 0.5], ["B", "4h", 0.1415, 0.698, 0.5], ["B", "8i", 0.2169, 0.119, 0.1982]], "relaxed_in": "r²SCAN", "starting_structure": "a calculated one from the Alexandria database"}, "values": {"sites": {"Ca": {"Vzz_1e21_V_per_m2": 1.32, "asymmetry": 0.02, "isotope": "43Ca", "quadrupole_coupling_size_MHz": 1.3, "highest_NQR_line_MHz": 0.279}, "Ru": {"Vzz_1e21_V_per_m2": -22.4, "asymmetry": 0.25, "isotope": "101Ru", "quadrupole_coupling_size_MHz": 250, "highest_NQR_line_MHz": 73.9}, "B1": {"Vzz_1e21_V_per_m2": -1.18, "asymmetry": 0.58, "Vzz_axis": "towards a neighbouring B", "isotope": "11B", "quadrupole_coupling_size_MHz": 1.16, "highest_NQR_line_MHz": 0.611}, "B2": {"Vzz_1e21_V_per_m2": -1.29, "asymmetry": 0.2, "Vzz_axis": "towards a neighbouring B", "isotope": "11B", "quadrupole_coupling_size_MHz": 1.27, "highest_NQR_line_MHz": 0.64}, "B3": {"Vzz_1e21_V_per_m2": -1.27, "asymmetry": 0.2, "Vzz_axis": "towards a neighbouring B", "isotope": "11B", "quadrupole_coupling_size_MHz": 1.24, "highest_NQR_line_MHz": 0.625}, "B4": {"Vzz_1e21_V_per_m2": -1.51, "asymmetry": 0.11, "Vzz_axis": "along c (towards a neighbouring B)", "isotope": "11B", "quadrupole_coupling_size_MHz": 1.48, "highest_NQR_line_MHz": 0.74}}}, "ground_state": {"method": "r²SCAN", "program": "dft", "energy_above_hull_meV_per_atom": 104, "magnetic_order": "antiferromagnetic"}, "notes_on_the_results": {"notes": ["By Löwdin's projections, B2's p orbital along the axis of Vzz holds 0.91 electrons, and the two across it 0.80 each on average; B3's p orbital along the axis of Vzz holds 0.93 electrons, and the two across it 0.77 each on average; B4's p orbital along the axis of Vzz holds 0.93 electrons, and the two across it 0.79 each on average. These counts move charge from anions to cations, so they compare only between sites with like neighbours, and to about 0.03 electron. In our tests an imbalance of under 0.2 electron followed the gradient poorly.", "At Ca and Ru, a coarser mesh of k-points may change the gradient by up to a quarter, or by 0.04 × 10²¹ V/m² where it is small.", "The remaining notes are on the crystal's structure and ground state.", "The ground state leaves out spin–orbit coupling, which is strong on Ru, and can change or remove the moments, and with them the order and any gap."]}, "run_times": {"this_property": ["r²SCAN single point with electric field gradients, 2 runs (52 atoms, spin-polarised): 35 s (96 k-points) and 68 s (192 k-points) on 16 vCPUs (AMD EPYC).", "r²SCAN single point (52 atoms, 180 k-points, spin-polarised): 83 s on 16 vCPUs (AMD EPYC).", "Together these used 50 vCPU-minutes."]}}